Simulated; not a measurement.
{"material": "amorphous SiO₂/largely crystalline HfO₂ with an oxide layer of 75% Mg and 25% Ga", "family": "dipole layers between amorphous silica and largely crystalline hafnia", "design": {"dopant": "Ga", "codopant": "Mg", "share": 75}, "added_cations_1e14_per_cm2": {"Ga": 1.81, "Mg": 5.44}, "method": "Learned potentials made this structure. NEP89 quenched the two films, and PET-MAD relaxed them, and then, with every mass set to 25 u, melted the middle of the stack at 5000 K, held it at 3200 K for 4.5 ps, cooled it to 1400 K in 9 ps and then to 100 K, and relaxed it. r²SCAN at 500 eV (PAW, Γ point, dipole correction) then relaxed it for up to 12 steps, towards 0.12 eV/Å. Atoms tagged 0 stayed where the potentials put them, and those tagged 2 moved as one body. The undoped stacks' and crystalline oxides' values were calculated beforehand in the DFT code, with the same PAW files. A threshold shift is the vacuum step of a blank, which is the same stack with a layer of HfO₂, less this stack's.", "check_against_measurements": "This method missed its check: for six elements, differences between mean shifts were 0.32 V off, where 0.25 was allowed and predicting no change gives 0.44. That supports a large change's direction, and not its size. The other quantities are unchecked. No measured shift was compared for Ga.", "limits": "There is no silicon channel, gate metal or fixed charge, and the layer was put at the interface by hand. The potentials have no explicit long-range electrostatics. PET-MAD's energies favour large dipoles more than r²SCAN's do, so it probably exaggerates differences between layers. The slab's free faces can set its gap. The melt's height is fixed by an assumed volume for each oxide, which the added thickness mostly repeats.", "note": "This is one small glass. Its step scatters from glass to glass by 0.6 to 1.2 V, depending on the layer, so only the mean of many is a prediction. A state's shares are as the DFT code divides it among the atoms, and another division would give other shares.", "zero_of_the_shifts": "The blank only adds HfO₂ to HfO₂, which should shift nothing, yet its vacuum step lies 0.26 ± 0.05 V from that of the stack with no layer, for an unknown cause. So the zero of these shifts is unsure by about that much, and those from the blank were mostly more negative than the measured ones. This layer's mean shift is negative from the blank and positive from the stack with no layer, so the calculation doesn't show which way it moves a threshold.", "threshold_shift_of_all_cells_V": {"mean": -0.257, "standard_error": 0.077, "cells": 128, "mean_from_the_stack_with_no_layer": 0.007}, "r2SCAN": {"vacuum_step_hafnia_less_silica_eV": -0.633, "slab_gap_eV": 4.325, "highest_filled_state_shares": {"Si": 0.0, "O": 0.95, "Hf": 0.05, "Ga": 0.0, "Mg": 0.0}, "lowest_empty_state_shares": {"Si": 0.11, "O": 0.63, "Hf": 0.11, "Ga": 0.05, "Mg": 0.1}, "threshold_shift_V": -0.972, "largest_force_left_eV_per_angstrom": 0.304, "dopants": {"Ga": {"effective_coordination_number": 3.92, "oxygen_bond_angstrom": 1.826, "share_of_its_oxygens_on_Si": 0.62, "share_of_its_oxygens_on_Hf": 0.38}, "Mg": {"effective_coordination_number": 4.5, "oxygen_bond_angstrom": 2.037, "share_of_its_oxygens_on_Si": 0.54, "share_of_its_oxygens_on_Hf": 0.54}}, "Si_O_Si_bridges": 41, "oxygens_on_one_Si": 14, "O_O_bonds": 0}, "structure_from_the_learned_potentials": {"cell_angstrom": [10.5, 10.5, 28.0], "elements": "Si Si O O Si O O Si O Si Si Si O O O O Si Si O O O O Si O O O O O Si O Si O O O O O Si O Si O Si O O O O O O O O O Si O Si Si Si Si O Si O O O O O Si Si O O O O O O Si O Hf O Hf O O O O O O O O O Hf O Hf Hf O O O O O O Hf Hf O Hf Hf O O O O O O Hf Hf O Hf Hf Hf O O Hf O Hf O O Hf O Hf O O Hf Hf O Hf O O O O O O Hf O O O O Hf O Hf O O Ga Mg Mg Mg O O O Mg Ga O O O O Mg O Mg O", "tags": "01100001000110100010110101011010010101101011100000010111000111101101010122212111112121121221121211112112222111212221222222221211222111221122111111111111111111111", "positions_angstrom": [[4.136, 7.156, 6.231], [2.228, 9.26, 15.032], [8.279, 3.913, 11.341], [8.192, 3.64, 8.549], [0.783, 10.255, 5.883], [3.46, 0.611, 8.915], [5.888, 6.121, 8.449], [3.823, 6.461, 11.54], [10.328, 5.417, 7.828], [1.398, 2.364, 6.376], [1.23, 7.497, 5.802], [7.609, 8.065, 13.137], [10.16, 9.496, 11.431], [1.045, 3.868, 5.952], [3.237, 2.661, 10.318], [9.166, 0.664, 8.748], [3.33, 0.616, 7.308], [4.938, 7.411, 8.846], [6.16, 8.774, 13.422], [4.761, 0.127, 6.768], [3.696, 1.201, 14.079], [7.846, 6.524, 13.623], [5.347, 4.935, 7.427], [3.115, 0.447, 11.647], [4.253, 4.158, 8.337], [9.668, 2.414, 17.071], [7.31, 9.97, 6.984], [1.113, 6.103, 9.847], [9.474, 8.173, 10.962], [4.71, 5.647, 6.112], [7.402, 3.356, 9.98], [0.608, 2.029, 7.757], [0.932, 1.259, 5.247], [1.221, 0.711, 9.905], [3.703, 7.352, 7.79], [3.734, 5.003, 10.874], [5.804, 9.42, 7.052], [5.858, 3.696, 10.166], [8.832, 2.249, 11.449], [8.168, 1.87, 6.602], [0.006, 1.464, 9.178], [9.794, 10.191, 6.479], [9.336, 3.787, 14.306], [7.726, 9.174, 16.739], [2.298, 6.83, 11.996], [0.265, 6.257, 5.359], [1.03, 7.616, 7.431], [5.348, 8.243, 5.984], [2.071, 10.156, 6.901], [5.714, 8.797, 8.556], [7.937, 3.423, 6.976], [7.568, 1.81, 10.49], [8.584, 0.428, 7.226], [2.739, 1.121, 10.226], [4.254, 3.841, 9.917], [0.983, 6.04, 11.48], [6.418, 3.913, 6.799], [10.377, 4.962, 6.265], [2.784, 7.264, 5.374], [4.437, 7.429, 10.383], [10.07, 6.828, 11.794], [10.086, 2.427, 10.419], [8.962, 1.54, 12.847], [0.256, 6.779, 8.596], [2.463, 0.803, 13.097], [7.932, 8.141, 11.542], [2.973, 2.084, 6.678], [9.649, 7.719, 9.37], [0.846, 8.879, 5.032], [0.627, 4.707, 12.37], [8.918, 4.305, 6.021], [8.199, 9.943, 15.397], [3.602, 0.346, 22.904], [10.221, 7.344, 21.441], [6.088, 2.095, 21.141], [8.62, 5.597, 18.79], [6.085, 5.594, 21.148], [4.717, 7.291, 19.314], [2.176, 0.117, 18.709], [7.404, 3.84, 19.022], [1.535, 3.516, 15.409], [1.969, 5.583, 17.261], [0.836, 9.093, 21.148], [9.936, 5.634, 17.203], [0.834, 5.595, 21.154], [0.746, 7.243, 17.415], [1.759, 2.146, 17.451], [2.308, 2.095, 22.533], [8.252, 2.364, 15.418], [8.85, 3.843, 22.909], [8.811, 2.1, 20.945], [4.96, 9.12, 17.429], [10.021, 0.543, 19.179], [3.564, 2.102, 20.949], [7.544, 0.228, 19.046], [10.221, 3.844, 21.438], [3.301, 2.096, 18.849], [4.68, 6.403, 12.881], [0.789, 3.956, 17.485], [8.505, 2.094, 18.85], [6.086, 9.094, 21.145], [10.312, 9.096, 17.473], [9.963, 3.881, 19.226], [3.562, 9.092, 20.952], [3.599, 3.844, 22.907], [8.808, 5.593, 20.952], [2.307, 5.593, 22.537], [3.545, 9.181, 18.887], [5.852, 6.999, 15.556], [8.7, 9.102, 18.787], [2.307, 9.093, 22.536], [0.541, 0.514, 17.372], [8.85, 0.347, 22.899], [8.848, 7.344, 22.911], [7.556, 9.093, 22.533], [2.272, 7.582, 18.688], [10.224, 0.345, 21.432], [6.409, 3.843, 22.958], [3.559, 5.593, 20.951], [7.558, 2.095, 22.529], [3.598, 7.343, 22.906], [4.974, 0.345, 21.434], [6.411, 0.346, 22.959], [1.159, 3.843, 22.965], [3.316, 5.597, 18.82], [7.556, 5.593, 22.536], [4.735, 5.516, 17.429], [5.973, 3.787, 17.534], [1.161, 0.345, 22.959], [1.158, 7.346, 22.968], [6.408, 7.345, 22.961], [4.424, 2.285, 17.128], [4.68, 0.465, 19.322], [2.065, 0.044, 16.017], [4.97, 3.844, 21.433], [8.81, 9.09, 20.95], [4.709, 3.752, 19.285], [9.998, 7.262, 19.262], [0.836, 2.096, 21.145], [4.971, 7.342, 21.435], [7.14, 1.986, 17.271], [5.909, 7.264, 17.564], [7.481, 7.478, 18.865], [2.179, 3.891, 19.071], [0.66, 3.473, 13.841], [2.922, 2.049, 15.767], [9.051, 5.192, 12.731], [5.266, 10.442, 14.197], [7.247, 5.578, 17.236], [1.634, 9.915, 13.606], [3.811, 9.002, 14.654], [6.026, 0.331, 17.794], [4.887, 7.588, 14.19], [1.488, 7.978, 15.628], [9.514, 0.42, 15.543], [8.626, 9.055, 14.049], [6.78, 3.703, 15.463], [7.202, 5.606, 15.242], [1.243, 1.858, 13.066], [10.146, 10.447, 13.103], [7.032, 0.559, 14.97]]}, "structure_after_r2SCAN": {"cell_angstrom": [10.5, 10.5, 28.0], "elements": "Si Si O O Si O O Si O Si Si Si O O O O Si Si O O O O Si O O O O O Si O Si O O O O O Si O Si O Si O O O O O O O O O Si O Si Si Si Si O Si O O O O O Si Si O O O O O O Si O Hf O Hf O O O O O O O O O Hf O Hf Hf O O O O O O Hf Hf O Hf Hf O O O O O O Hf Hf O Hf Hf Hf O O Hf O Hf O O Hf O Hf O O Hf Hf O Hf O O O O O O Hf O O O O Hf O Hf O O Ga Mg Mg Mg O O O Mg Ga O O O O Mg O Mg O", "tags": "01100001000110100010110101011010010101101011100000010111000111101101010122212111112121121221121211112112222111212221222222221211222111221122111111111111111111111", "positions_angstrom": [[4.136, 7.156, 6.231], [2.35, 9.152, 14.857], [8.33, 3.99, 11.264], [8.192, 3.64, 8.549], [0.783, 10.255, 5.883], [3.46, 0.611, 8.915], [5.888, 6.121, 8.449], [3.892, 6.438, 11.512], [10.328, 5.417, 7.828], [1.398, 2.364, 6.376], [1.23, 7.497, 5.802], [7.59, 8.104, 12.826], [10.156, 9.684, 11.364], [1.045, 3.868, 5.952], [3.276, 2.639, 10.336], [9.166, 0.664, 8.748], [3.33, 0.616, 7.308], [4.938, 7.411, 8.846], [6.115, 8.753, 13.03], [4.761, 0.127, 6.768], [3.792, 1.259, 14.023], [7.901, 6.556, 13.225], [5.347, 4.935, 7.427], [3.12, 0.412, 11.653], [4.253, 4.158, 8.337], [10.242, 2.451, 16.713], [7.31, 9.97, 6.984], [1.216, 6.212, 9.778], [9.544, 8.336, 10.851], [4.71, 5.647, 6.112], [7.39, 3.393, 9.978], [0.608, 2.029, 7.757], [0.932, 1.259, 5.247], [1.242, 0.722, 9.886], [3.703, 7.352, 7.79], [3.655, 5.022, 10.804], [5.804, 9.42, 7.052], [5.852, 3.737, 10.188], [8.857, 2.341, 11.426], [8.168, 1.87, 6.602], [0.015, 1.453, 9.176], [9.794, 10.191, 6.479], [9.705, 4.012, 14.132], [8.099, 8.942, 16.484], [2.423, 6.997, 11.938], [0.265, 6.257, 5.359], [1.03, 7.616, 7.431], [5.348, 8.243, 5.984], [2.071, 10.156, 6.901], [5.714, 8.797, 8.556], [7.937, 3.423, 6.976], [7.575, 1.86, 10.525], [8.584, 0.428, 7.226], [2.756, 1.102, 10.24], [4.245, 3.845, 9.912], [1.111, 6.246, 11.394], [6.418, 3.913, 6.799], [10.377, 4.962, 6.265], [2.784, 7.264, 5.374], [4.539, 7.417, 10.398], [10.215, 7.043, 11.715], [10.114, 2.436, 10.411], [8.968, 1.735, 12.89], [0.256, 6.779, 8.596], [2.513, 0.919, 13.086], [7.976, 8.242, 11.257], [2.973, 2.084, 6.678], [9.693, 7.79, 9.296], [0.846, 8.879, 5.032], [0.766, 4.858, 12.146], [8.918, 4.305, 6.021], [8.201, 9.9, 15.182], [4.093, 0.547, 22.54], [10.713, 7.545, 21.076], [6.579, 2.296, 20.776], [9.065, 5.762, 18.456], [6.576, 5.795, 20.783], [5.167, 7.542, 18.942], [2.634, 0.449, 18.66], [7.906, 4.016, 18.703], [2.05, 3.927, 15.069], [2.404, 5.782, 16.972], [1.327, 9.294, 20.784], [10.385, 5.745, 16.887], [1.325, 5.796, 20.79], [1.118, 7.382, 17.119], [2.354, 2.271, 16.952], [2.8, 2.296, 22.168], [8.662, 2.522, 15.065], [9.341, 4.044, 22.545], [9.302, 2.301, 20.581], [5.372, 9.307, 17.032], [10.469, 0.701, 18.922], [4.055, 2.302, 20.584], [7.996, 0.401, 18.494], [10.712, 4.045, 21.073], [3.824, 2.302, 18.501], [4.74, 6.197, 12.833], [1.274, 4.102, 17.157], [9.015, 2.258, 18.474], [6.577, 9.294, 20.781], [10.686, 9.298, 17.166], [10.463, 4.015, 18.865], [4.053, 9.293, 20.588], [4.091, 4.045, 22.543], [9.299, 5.794, 20.588], [2.799, 5.794, 22.173], [3.979, 9.391, 18.483], [6.198, 7.188, 15.247], [9.105, 9.248, 18.456], [2.798, 9.294, 22.171], [1.174, 0.621, 17.29], [9.341, 0.548, 22.535], [9.34, 7.545, 22.546], [8.048, 9.294, 22.169], [2.712, 7.806, 18.314], [10.716, 0.546, 21.068], [6.9, 4.044, 22.594], [4.05, 5.794, 20.586], [8.05, 2.296, 22.165], [4.09, 7.544, 22.541], [5.465, 0.546, 21.07], [6.902, 0.547, 22.594], [1.65, 4.044, 22.6], [3.783, 5.829, 18.468], [8.047, 5.794, 22.171], [5.19, 5.721, 17.093], [6.467, 4.01, 17.233], [1.652, 0.546, 22.594], [1.65, 7.547, 22.604], [6.9, 7.546, 22.597], [4.982, 2.516, 16.778], [5.178, 0.665, 18.91], [2.565, -0.455, 16.193], [5.462, 4.045, 21.069], [9.302, 9.291, 20.586], [5.209, 3.952, 18.94], [10.459, 7.418, 18.912], [1.328, 2.297, 20.781], [5.462, 7.543, 21.07], [7.665, 2.266, 16.9], [6.412, 7.519, 17.238], [7.924, 7.578, 18.648], [2.678, 4.042, 18.68], [1.002, 3.742, 13.64], [3.55, 2.66, 15.4], [9.242, 5.308, 12.534], [5.245, 10.341, 14.073], [7.7, 5.759, 16.872], [1.619, 10.149, 13.721], [3.84, 8.89, 14.249], [6.385, 0.636, 17.233], [5.018, 7.531, 13.979], [1.503, 7.851, 15.169], [9.437, 0.473, 15.12], [8.555, 9.08, 13.775], [7.119, 3.821, 15.061], [7.446, 5.725, 14.914], [1.403, 2.067, 12.937], [10.087, 10.473, 13.143], [6.85, 0.325, 15.084]]}, "run_times": ["melt and quench of 2 cells with the learned potential PET-MAD, 64 runs (161 atoms): 2,047 to 5,762 s each on 4 vCPUs (AMD EPYC, Intel Xeon).", "r²SCAN relaxation, 128 runs (161 atoms): 95 to 1,109 s each on 16 vCPUs (AMD EPYC, Intel Xeon).", "HSE06 single point, 4 runs (161 atoms): 437 to 727 s each on 16 vCPUs (AMD EPYC, Intel Xeon)."]}